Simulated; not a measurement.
{"formula": "C7H7MgNO6", "space_group": "C2/c", "property": "refractive index and optical absorption", "method": {"name": "r²SCAN+rVV10 by independent particles, moved to HSE06's gap, without excitons, local fields, phonons or spin–orbit coupling", "program": "dft", "known_error": "In our tests on 54 crystals with direct gaps over 1.2 eV, it missed the refractive index measured below the gap by 3% on average, while Abbe numbers were about a quarter too high, and absorption near the edge was often only half the measured."}, "notes": ["Local fields would lower the index and the absorption most for light polarised perpendicular to its layers. In our tests on four layered semiconductors, that index less the one within the layers was 0.2 to 0.6 too high, so a large birefringence may be half the real one, and a small one many times too small or of the wrong sign.", "Coordinates of k are in the reciprocal axes of the conventional cell.", "The remaining notes are on the crystal's structure and ground state.", "The gap in r²SCAN+rVV10 is typically 20 to 30% too narrow, by our tests."], "values": {"refractive_index_at_long_wavelengths": 1.71, "electronic_permittivity": 2.94, "refractive_index_at_589_nm": 1.75, "refractive_index_at_589_nm_by_polarisation": {"perpendicular to the ab plane": 1.5, "along b": 1.86, "along a": 1.86}, "birefringence_at_long_wavelengths": 0.33, "birefringence_at_589_nm": 0.361, "abbe_number": 28, "onset_of_direct_absorption_at_1_per_μm_eV": 5.01, "onset_above_band_gap_eV": 0.1, "onset_of_direct_absorption_at_10_per_μm_eV": 5.15, "direct_absorption_at_589_nm_per_μm": 0, "efficiency_of_an_ideal_solar_cell_0.5_μm_thick_by_direct_absorption_percent": 0.0}, "structure": {"cell": {"a": 9.878, "b": 12.023, "c": 7.066, "beta": 107.09}, "sites": [["N", "4e", 0, 0.1515, 0.25], ["H", "4e", 0, 0.8289, 0.25], ["H", "8f", 0.0757, 0.3992, 0.6255], ["H", "8f", 0.1184, 0.2743, 0.61], ["H", "8f", 0.1974, 0.1419, 0.2089], ["Mg", "4e", 0, 0.3415, 0.25], ["C", "4e", 0, 0.9191, 0.25], ["C", "8f", 0.1111, 0.0937, 0.2314], ["C", "8f", 0.1183, 0.0219, 0.7381], ["C", "8f", 0.2487, 0.4211, 0.2673], ["O", "8f", 0.047, 0.3308, 0.5479], ["O", "8f", 0.139, 0.4788, 0.2522], ["O", "8f", 0.2459, 0.317, 0.2851]], "relaxed_in": "r²SCAN+rVV10", "starting_structure": "a measured one from the Crystallography Open Database"}, "ground_state": {"method": "r²SCAN+rVV10", "program": "dft", "energy_above_hull_meV_per_atom": 145, "magnetic_order": "none"}, "notes_on_the_results": {"notes": ["Every transition is moved up by 1.08 eV, which makes the least direct gap 4.94 eV, as in HSE06. The band gap in HSE06 is 4.91 eV, and without phonons nothing is absorbed between the two.", "The transition across r²SCAN+rVV10's least direct gap, at a point near k = (0.39, 0, −0.42), is forbidden or nearly so: its Kane energy 2|p|²/m is under 0.01 eV. The first transition at that point whose mean Kane energy is 1 eV or more lies 0.54 eV higher.", "Some polarisation reaches 1 per μm at 5.00 eV, and at 5.12 eV all of them do, a spread of 0.13 eV. The first polarisation lies at 6° from a and the last nearly perpendicular to the ab plane, 88° apart.", "Up to 12 eV, the mean ε₂, smoothed, has peaks of 4.5 at 5.7 eV, 1.9 at 7.8 eV and 1.5 at 9.5 eV.", "The onsets share the error of HSE06's gap. In our tests on crystals other than halides to which it gave 4 to 6 eV, HSE06 missed 14 measured band gaps by 0.4 eV on average, nearly always too narrow, and 28 edges of absorption by as much, either way."]}, "run_times": {"this_property": ["HSE06 single point with band energies (44 atoms, 12 k-points, bands at 6 k-points): 34 s on 16 vCPUs (AMD EPYC).", "r²SCAN+rVV10 single point with independent-particle optics, 2 runs (44 atoms, 40 k-points): 18 s (1 k-point for the optics, 65 empty bands) and 3.1 min (102 empty bands) on 16 vCPUs (AMD EPYC).", "Together these used 64 vCPU-minutes."]}}